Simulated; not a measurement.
{"formula": "Na5NbO5", "space_group": "C2/c", "property": "large polarons", "method": {"name": "r²SCAN, by Fröhlich's model and Feynman's solution of it, from the band masses, the Born charges and the vibrations at Γ", "program": "dft", "known_error": "In our tests on six simple semiconductors and halides, the electrons' coupling lay within 20% of the value that follows from measurements in five (listed by Devreese, arXiv:cond-mat/0004497) and was half of it in CuCl (whose measured phonon we took from memory), and holes, edges of d or f bands and compounds of Pb, Bi or Po weren't tested."}, "notes": ["Masses are in electron masses, at the polar phonons' energy from each band edge, and α is the Fröhlich coupling. The model leaves out short-range forces, which can trap a carrier whatever its α.", "The remaining notes are on the crystal's structure and ground state.", "In a wide-gap oxide of Ti, V, Nb, Ta, Mo or W, the gap in r²SCAN is typically 0 to 15% below the measured edge of absorption, by our tests."], "caution": "The crystal's structure or ground state is in some doubt; see the notes after the results.", "structure": {"cell": {"a": 6.268, "b": 10.183, "c": 9.991, "beta": 106.73}, "sites": [["Na", "4e", 0, 0.1689, 0.25], ["Na", "8f", 0.1656, 0.3416, 0.0783], ["Na", "8f", 0.1707, 0.1147, 0.5498], ["Nb", "4e", 0, 0.5918, 0.25], ["O", "4e", 0, 0.406, 0.25], ["O", "8f", 0.132, 0.3295, 0.6182], ["O", "8f", 0.2027, 0.1072, 0.1044]], "relaxed_in": "r²SCAN", "starting_structure": "a measured one from the Crystallography Open Database"}, "values": {"electron_frohlich_coupling": 2.48, "electron_polaron_binding_meV": 160, "electron_polaron_mass_m_e": 0.95, "hole_frohlich_coupling": 9.71, "hole_polaron_binding_meV": null, "hole_polaron_mass_m_e": null, "mean_longitudinal_polar_phonon_meV": 62}, "ground_state": {"method": "r²SCAN", "program": "dft", "energy_above_hull_meV_per_atom": 0, "magnetic_order": "none"}, "notes_on_the_results": {"notes": ["ε∞ is 2.85 and ε₀ is 7.50, and 1/ε∞ − 1/ε₀, as a mean over directions, is 0.217. The longitudinal polar modes that screen most lie between 28 and 90 meV. One mean stands for them only roughly.", "Electrons, at Γ: the conductivity mass is 0.58, and α uses ⟨√m⟩² = 0.57. Summed over the polar modes, α is 2.48, and with a mean phonon of 62 meV the length √(ħ/2mω) is 10.4 Å. The polaron is bound by 160 meV, and its mass is 0.95.", "Holes, at Γ: the conductivity mass is 9.2, and α uses ⟨√m⟩² = 8.7. Summed over the polar modes, α is 9.71, and with a mean phonon of 61 meV the length √(ħ/2mω) is 2.7 Å. The polaron is bound by 793 meV, and its mass is 1300. With the band's anisotropy, the coupling adds to the polaron's mass, to first order, as α = 12.49 would in a round band. By direction and band, the masses run from about 2.9 to 20 or more, so one mass stands for them only roughly. The polaron's binding and mass count as no value, since so strongly coupled a carrier may well trap itself and hop, which a large polaron's model doesn't describe. Many carriers would lie further from the edge than the band was followed, so the conductivity mass and the polaron's mass are rough.", "Each band within 0.12 eV of an edge is calculated out to 0.4 Å⁻¹ from it, and interpolated smoothly between the calculated directions. The conductivity mass is from the carriers' mean squared speed in those bands, by Boltzmann's weights. Their kT is set to two fifths of the phonons' energy, so that a parabolic band's current would be carried at that energy.", "For the coupling and the range of masses, a band is taken as a parabola in each direction, which understates α and the polaron's mass where it flattens further out. Where it doesn't reach the phonons' energy, the parabola is fitted where it comes nearest to that, and is rough. In the coupling, a split-off band counts by its Boltzmann factor at 300 K, or is left out if it's over 0.04 eV away and flat in some direction. A polaron's mass is the conductivity mass times the factor that Feynman's whole solution gives for the ellipsoid that best fits its band.", "The remaining notes are on the crystal's structure and ground state.", "Learned potentials relaxed some other structures of this formula and put them higher, and DFT didn't calculate them, so one may still be lower."]}, "run_times": {"this_property": ["r²SCAN DFPT Γ-point phonons, permittivity and Born charges with their ground state (22 atoms, 45 k-points, further k-points of its own for the field's response): 50 s on 16 vCPUs (AMD EPYC).", "r²SCAN single point with band energies (22 atoms, 45 k-points, bands at 105 k-points): 13 s on 16 vCPUs (AMD EPYC).", "Together these used 17 vCPU-minutes."]}}